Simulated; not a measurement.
{"material": "amorphous SiO₂/largely crystalline HfO₂ with an oxide layer of 75% Pm and 25% Pb", "family": "dipole layers between amorphous silica and largely crystalline hafnia", "design": {"dopant": "Pm", "codopant": "Pb", "share": 25}, "added_cations_1e14_per_cm2": {"Pb": 1.81, "Pm": 5.44}, "method": "Learned potentials made this structure. NEP89 quenched the two films, and PET-MAD relaxed them, and then, with every mass set to 25 u, melted the middle of the stack at 5000 K, held it at 3200 K for 4.5 ps, cooled it to 1400 K in 9 ps and then to 100 K, and relaxed it. r²SCAN in our DFT code at 500 eV (PAW, Γ point, dipole correction) then relaxed it for up to 12 steps, towards 0.12 eV/Å. Atoms tagged 0 stayed where the potentials put them, and those tagged 2 moved as one body. The undoped stacks' and crystalline oxides' values were calculated beforehand in our DFT code, with the same PAW files. A threshold shift is the vacuum step of a blank, which is the same stack with a layer of HfO₂, less this stack's. The learned potential is poor for open 4f shells, so it melted La in place of Pm, and only the DFT relaxation tells the two apart. There Pm is trivalent, with its 4f electrons held in the core, so their levels are left out of the gap.", "check_against_measurements": "This method missed its check: for six elements, differences between mean shifts were 0.32 V off, where 0.25 was allowed and predicting no change gives 0.44. That supports a large change's direction, and not its size. The other quantities are unchecked. No measured shift was compared for Pb. No measured shift was compared for Pm.", "limits": "There is no silicon channel, gate metal or fixed charge, and the layer was put at the interface by hand. The potentials have no explicit long-range electrostatics. PET-MAD's energies favour large dipoles more than r²SCAN's do, so it probably exaggerates differences between layers. The slab's free faces can set its gap. The melt's height is fixed by an assumed volume for each oxide, which the added thickness mostly repeats.", "note": "This is one small glass. Its step scatters from glass to glass by 0.6 to 1.2 V, depending on the layer, so only the mean of many is a prediction. A state's shares are as our DFT code divides it among the atoms, and another division would give other shares.", "caution": "Some of these results are doubtful; see the notes after them.", "zero_of_the_shifts": "The blank only adds HfO₂ to HfO₂, which should shift nothing, yet its vacuum step lies 0.26 ± 0.05 V from that of the stack with no layer, for an unknown cause. So the zero of these shifts is unsure by about that much, and those from the blank were mostly more negative than the measured ones.", "threshold_shift_of_all_cells_V": {"mean": -0.621, "standard_error": 0.069, "cells": 128, "mean_from_the_stack_with_no_layer": -0.356}, "r2SCAN": {"vacuum_step_hafnia_less_silica_eV": -1.834, "slab_gap_eV": 3.974, "highest_filled_state_shares": {"O": 0.79, "Si": 0.02, "Hf": 0.01, "Pm": 0.01, "Pb": 0.17}, "lowest_empty_state_shares": {"O": 0.39, "Si": 0.0, "Hf": 0.59, "Pm": 0.01, "Pb": 0.01}, "threshold_shift_V": -0.007, "largest_force_left_eV_per_angstrom": 0.056, "dopants": {"Pb": {"effective_coordination_number": 3.2, "oxygen_bond_angstrom": 2.299, "share_of_its_oxygens_on_Si": 0.62, "share_of_its_oxygens_on_Hf": 0.25}, "Pm": {"effective_coordination_number": 5.51, "oxygen_bond_angstrom": 2.382, "share_of_its_oxygens_on_Si": 0.38, "share_of_its_oxygens_on_Hf": 0.69}}, "Si_O_Si_bridges": 42, "oxygens_on_one_Si": 12, "O_O_bonds": 0}, "structure_from_the_learned_potentials": {"cell_angstrom": [10.5, 10.5, 30.0], "elements": "O Si O Si O O Si Si O Si O Si O O O O Si O O O O Si Si O O O Si O O O O O Si O O O O Si O O O O Si O O Si Si Si O O O Si O O Si O O O O O O Si Si O O O O O Si Si Si Si O Hf O O Hf O O O Hf Hf O O O Hf O Hf O Hf O O Hf O O O O Hf O O O O O Hf Hf O O Hf Hf O O Hf Hf O Hf O O Hf O O O O O O O O Hf O Hf O Hf O O O O O O Hf O O O Hf Hf Hf O O O Pm O Pm Pb O O Pm Pb Pm Pm O O Pm O O O", "tags": "0011100001111100010101111001100101010111011010111111001101100000000000111122222221121211112122221211111121212222222221211112222111221212111121111111111111111111111", "positions_angstrom": [[10.264, 2.8, 5.604], [2.263, 7.018, 7.149], [7.754, 3.806, 11.642], [7.088, 10.183, 12.318], [3.64, 3.02, 13.734], [3.798, 2.827, 8.394], [10.419, 5.594, 7.644], [8.931, 3.667, 6.113], [3.517, 6.931, 6.146], [6.395, 4.331, 10.951], [5.769, 3.14, 10.058], [4.268, 2.559, 9.912], [9.645, 2.282, 12.755], [10.397, 7.644, 12.747], [2.628, 7.058, 8.729], [5.298, 7.05, 7.969], [6.586, 6.3, 8.562], [2.349, 7.92, 13.646], [7.691, 7.498, 8.627], [8.831, 6.889, 10.882], [1.378, 5.684, 6.965], [0.753, 8.371, 13.896], [8.815, 7.548, 12.384], [9.161, 2.377, 10.051], [0.702, 0.46, 11.101], [4.754, 1.205, 6.452], [3.985, 2.627, 6.789], [6.106, 9.7, 11.101], [0.204, 7.856, 15.312], [5.816, 10.239, 8.423], [1.142, 0.468, 6.234], [3.998, 8.956, 9.921], [9.658, 3.0, 8.674], [8.002, 6.636, 13.415], [2.437, 2.69, 6.241], [3.352, 3.294, 11.098], [10.167, 6.987, 8.421], [4.472, 6.479, 17.185], [1.034, 3.646, 13.703], [6.411, 10.26, 13.77], [7.506, 3.908, 5.327], [1.482, 8.494, 10.668], [5.107, 10.102, 9.923], [3.308, 9.922, 7.544], [0.598, 9.991, 13.979], [5.055, 7.336, 6.382], [0.528, 9.72, 10.136], [9.08, 7.632, 9.462], [6.423, 5.669, 10.054], [7.548, 1.141, 11.764], [9.516, 9.135, 9.861], [3.4, 6.932, 12.868], [1.452, 8.335, 6.64], [1.031, 9.946, 8.641], [2.846, 7.867, 10.099], [4.292, 0.987, 10.262], [5.306, 8.948, 6.158], [3.342, 6.865, 11.265], [8.284, 9.09, 12.405], [5.923, 6.235, 5.517], [10.247, 4.506, 8.826], [1.723, 9.815, 7.219], [6.281, 4.722, 6.088], [6.855, 5.044, 7.577], [4.933, 3.802, 6.16], [8.547, 2.899, 7.496], [9.44, 5.187, 6.423], [0.447, 2.175, 8.089], [0.943, 2.064, 6.52], [4.836, 10.209, 7.117], [3.848, 4.01, 12.504], [8.581, 2.356, 11.566], [3.501, 7.627, 17.834], [0.402, 9.296, 19.424], [0.608, 6.414, 24.61], [0.602, 8.856, 24.672], [9.357, 2.468, 24.249], [2.353, 6.463, 22.651], [4.103, 6.413, 24.608], [2.354, 1.216, 22.667], [2.353, 7.709, 24.24], [2.343, 1.234, 20.475], [4.822, 2.772, 17.116], [9.354, 9.188, 22.858], [3.902, 7.599, 20.448], [5.856, 2.468, 24.249], [2.335, 10.005, 19.332], [5.673, 1.438, 20.656], [6.164, 8.169, 19.402], [2.397, 6.152, 20.497], [5.851, 6.467, 22.65], [0.544, 0.031, 21.078], [0.606, 5.051, 23.133], [2.354, 3.934, 22.852], [7.605, 8.856, 24.673], [0.605, 3.613, 24.668], [7.601, 0.334, 20.945], [9.354, 7.712, 24.242], [3.912, 2.522, 20.728], [1.024, 7.413, 19.701], [5.87, 0.276, 19.048], [4.222, 10.099, 17.255], [4.185, 10.473, 20.983], [9.478, 6.269, 20.258], [4.104, 10.303, 23.149], [9.434, 0.244, 19.034], [9.357, 6.464, 22.654], [3.458, 1.366, 16.677], [7.606, 10.304, 23.152], [5.856, 3.939, 22.854], [7.606, 1.171, 24.626], [2.355, 2.466, 24.25], [0.604, 10.303, 23.15], [9.358, 3.934, 22.85], [7.608, 5.05, 23.131], [0.608, 1.169, 24.626], [4.103, 8.854, 24.67], [9.474, 1.545, 20.568], [4.106, 1.168, 24.625], [1.902, 2.534, 16.127], [4.207, 5.102, 20.946], [9.257, 2.172, 16.352], [0.732, 2.454, 20.298], [5.856, 9.192, 22.862], [7.608, 3.613, 24.664], [5.855, 1.22, 22.667], [5.854, 7.71, 24.24], [9.035, 8.22, 19.775], [7.609, 9.6, 19.123], [0.732, 4.9, 16.081], [4.104, 5.05, 23.133], [2.354, 9.189, 22.858], [7.572, 5.673, 20.804], [9.355, 1.215, 22.668], [0.585, 5.28, 21.073], [7.603, 6.416, 24.604], [2.422, 4.882, 18.922], [2.324, 4.167, 15.099], [2.733, 2.068, 18.571], [0.481, 9.228, 17.476], [4.104, 3.611, 24.666], [4.125, 3.648, 18.986], [4.232, 9.228, 19.119], [5.69, 6.439, 20.397], [5.597, 7.193, 16.267], [5.125, 5.589, 18.461], [5.348, 4.584, 12.198], [4.812, 9.259, 15.018], [4.834, 7.325, 13.469], [7.233, 2.133, 17.59], [9.499, 3.887, 14.436], [8.749, 2.802, 19.243], [6.048, 3.016, 19.493], [9.682, 10.295, 15.989], [6.273, 5.804, 14.427], [1.539, 1.401, 12.965], [1.152, 6.879, 17.155], [7.668, 10.131, 17.197], [3.372, 0.506, 14.876], [0.365, 3.436, 18.044], [3.474, 5.566, 16.24], [3.083, 5.338, 13.195], [9.865, 5.562, 18.492]]}, "structure_after_r2SCAN": {"cell_angstrom": [10.5, 10.5, 30.0], "elements": "O Si O Si O O Si Si O Si O Si O O O O Si O O O O Si Si O O O Si O O O O O Si O O O O Si O O O O Si O O Si Si Si O O O Si O O Si O O O O O O Si Si O O O O O Si Si Si Si O Hf O O Hf O O O Hf Hf O O O Hf O Hf O Hf O O Hf O O O O Hf O O O O O Hf Hf O O Hf Hf O O Hf Hf O Hf O O Hf O O O O O O O O Hf O Hf O Hf O O O O O O Hf O O O Hf Hf Hf O O O Pm O Pm Pb O O Pm Pb Pm Pm O O Pm O O O", "tags": "0011100001111100010101111001100101010111011010111111001101100000000000111122222221121211112122221211111121212222222221211112222111221212111121111111111111111111111", "positions_angstrom": [[10.264, 2.8, 5.604], [2.263, 7.018, 7.149], [7.786, 3.754, 11.628], [7.082, 10.126, 12.261], [3.67, 2.924, 13.665], [3.798, 2.827, 8.394], [10.419, 5.594, 7.644], [8.931, 3.667, 6.113], [3.517, 6.931, 6.146], [6.434, 4.298, 10.925], [5.818, 3.131, 10.0], [4.319, 2.541, 9.886], [9.626, 2.149, 12.742], [10.435, 7.63, 12.707], [2.628, 7.058, 8.729], [5.298, 7.05, 7.969], [6.586, 6.3, 8.562], [2.404, 7.874, 13.603], [7.691, 7.498, 8.627], [8.848, 6.888, 10.868], [1.378, 5.684, 6.965], [0.796, 8.296, 13.885], [8.849, 7.546, 12.365], [9.178, 2.332, 10.036], [0.783, 0.431, 11.12], [4.754, 1.205, 6.452], [3.985, 2.627, 6.789], [6.152, 9.587, 11.032], [0.291, 7.686, 15.265], [5.816, 10.239, 8.423], [1.142, 0.468, 6.234], [3.961, 8.982, 9.934], [9.658, 3.0, 8.674], [8.051, 6.63, 13.403], [2.437, 2.69, 6.241], [3.385, 3.285, 11.036], [10.167, 6.987, 8.421], [4.51, 6.436, 16.993], [1.059, 3.541, 13.582], [6.324, 10.202, 13.67], [7.506, 3.908, 5.327], [1.465, 8.457, 10.658], [5.123, 10.075, 9.913], [3.308, 9.922, 7.544], [0.608, 9.918, 14.009], [5.055, 7.336, 6.382], [0.545, 9.71, 10.14], [9.084, 7.645, 9.453], [6.456, 5.658, 10.059], [7.51, 1.093, 11.704], [9.524, 9.147, 9.864], [3.429, 6.858, 12.813], [1.452, 8.335, 6.64], [1.031, 9.946, 8.641], [2.839, 7.862, 10.093], [4.373, 0.982, 10.281], [5.306, 8.948, 6.158], [3.353, 6.826, 11.218], [8.317, 9.087, 12.403], [5.923, 6.235, 5.517], [10.247, 4.506, 8.826], [1.723, 9.815, 7.219], [6.281, 4.722, 6.088], [6.855, 5.044, 7.577], [4.933, 3.802, 6.16], [8.547, 2.899, 7.496], [9.44, 5.187, 6.423], [0.447, 2.175, 8.089], [0.943, 2.064, 6.52], [4.836, 10.209, 7.117], [3.88, 3.937, 12.451], [8.578, 2.281, 11.541], [3.524, 7.552, 17.669], [0.582, 9.189, 19.237], [0.778, 6.375, 24.37], [0.773, 8.816, 24.431], [9.528, 2.428, 24.008], [2.524, 6.424, 22.411], [4.274, 6.374, 24.368], [2.525, 1.176, 22.427], [2.524, 7.67, 24.0], [2.516, 1.175, 20.22], [5.027, 2.673, 16.812], [9.524, 9.149, 22.618], [4.071, 7.52, 20.212], [6.027, 2.428, 24.009], [2.51, 9.912, 19.153], [5.84, 1.391, 20.407], [6.314, 8.101, 19.163], [2.56, 6.044, 20.256], [6.022, 6.428, 22.41], [0.719, -0.017, 20.856], [0.777, 5.011, 22.893], [2.525, 3.894, 22.612], [7.776, 8.817, 24.433], [0.775, 3.573, 24.428], [7.771, 0.248, 20.707], [9.525, 7.672, 24.001], [4.078, 2.471, 20.49], [1.165, 7.296, 19.48], [6.068, 0.245, 18.786], [4.37, 10.019, 16.994], [4.381, 10.422, 20.737], [9.635, 6.19, 20.05], [4.275, 10.263, 22.909], [9.628, 0.125, 18.786], [9.528, 6.424, 22.414], [3.613, 1.294, 16.399], [7.776, 10.264, 22.911], [6.027, 3.899, 22.614], [7.776, 1.131, 24.386], [2.526, 2.426, 24.009], [0.775, 10.263, 22.91], [9.529, 3.894, 22.61], [7.778, 5.011, 22.89], [0.778, 1.129, 24.386], [4.273, 8.815, 24.429], [9.64, 1.449, 20.306], [4.276, 1.129, 24.385], [1.977, 2.44, 16.015], [4.373, 5.036, 20.714], [9.412, 2.082, 16.24], [0.886, 2.356, 19.938], [6.026, 9.153, 22.622], [7.779, 3.573, 24.424], [6.026, 1.18, 22.427], [6.024, 7.671, 24.0], [9.19, 8.13, 19.57], [7.77, 9.508, 18.913], [0.769, 4.802, 15.96], [4.275, 5.01, 22.892], [2.524, 9.149, 22.618], [7.731, 5.598, 20.593], [9.526, 1.175, 22.428], [0.75, 5.194, 20.85], [7.773, 6.376, 24.364], [2.546, 4.767, 18.692], [2.341, 4.095, 14.98], [3.001, 1.92, 18.327], [0.727, 9.102, 17.323], [4.274, 3.572, 24.425], [4.282, 3.556, 18.71], [4.38, 9.155, 18.876], [5.842, 6.367, 20.148], [5.602, 7.204, 16.087], [5.228, 5.539, 18.218], [5.383, 4.517, 12.179], [4.769, 9.143, 14.803], [4.873, 7.243, 13.385], [7.32, 1.962, 17.381], [9.527, 3.829, 14.314], [8.85, 2.661, 19.001], [6.195, 2.956, 19.216], [9.878, 10.265, 16.008], [6.346, 5.753, 14.362], [1.518, 1.308, 13.0], [1.253, 6.736, 17.053], [7.842, 10.056, 17.001], [3.316, 0.375, 14.645], [0.384, 3.348, 17.803], [3.498, 5.515, 16.079], [3.1, 5.263, 13.132], [10.007, 5.457, 18.299]]}, "notes_on_the_results": {"known_limit": "Where our DFT code holds a lanthanide's 4f shell in the core, it uses pslibrary's PAW files with an added f projector. That projector was set by agreement with VASP, so a repeat in VASP isn't wholly independent. "}, "run_times": ["melt and quench of 2 cells with the learned potential PET-MAD, 64 runs (163 atoms): 2,333 to 4,987 s each on 4 vCPUs (AMD EPYC, Intel Xeon).", "r²SCAN relaxation in our DFT code, 128 runs (163 atoms): 156 to 1,598 s each on 16 vCPUs (AMD EPYC, Intel Xeon).", "HSE06 single point in our DFT code, 4 runs (163 atoms): 1,265 to 1,348 s each on 16 vCPUs (AMD EPYC, Intel Xeon)."]}